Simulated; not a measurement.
{"formula": "V6MnGa", "space_group": "Pm-3", "property": "magnetic ground state among collinear orders", "method": {"name": "r²SCAN", "program": "dft", "known_error": "On metals of V to Ni other than oxides and halides in our tests, it told rightly whether a magnet has a net moment or is an antiferromagnet in 82 of 96, made strong magnets' net moments 14% too large on average, and gave moments to 13 of 22 that have no magnetic order. Its competing phases and elements may have used any of our builds. Put on one zero, their energies agreed within 0.13 meV per atom in nine of ten, but about one magnetic run in fifty ended in another state."}, "notes": ["The moments are spins alone, and a site's is that within a sphere whose radius is about 0.4 of its atom's shortest bond.", "The polarisation is averaged over about 0.1 eV.", "Moments that are too large can reverse the polarisation's sign, as they do in iron.", "In our tests r²SCAN made most magnetic metals' net moments too large, a few by over half. A weak moment can be several times too large, and even a large one may not be real."], "caution": "Some of these results are doubtful; see the notes after them.", "values": {"magnetic_order": "ferrimagnetic", "kind_of_order_is_decided_in_this_method": true, "net_moment_μB_per_formula_unit": 0.14, "magnetisation_T": 0.016, "site_moments_μB": {"V": 0.34, "Mn": -2.55}, "spin_polarisation_at_fermi_level_percent": 2, "list_of_orders": [{"order": "parallel spins on Mn with V opposed", "energy_meV_per_magnetic_atom": 0}, {"order": "spins opposed in 1/3 of the Mn–Mn pairs at 4.72 Å", "energy_meV_per_magnetic_atom": 139}, {"order": "spins opposed in all of the Mn–Mn pairs at 4.72 Å (1.7 μB on Mn)", "energy_meV_per_magnetic_atom": 185}, {"order": "no moments", "energy_meV_per_magnetic_atom": 229}]}, "structure": {"cell": {"a": 4.725}, "sites": [["V", "6f", 0.2433, 0, 0.5], ["Mn", "1a", 0, 0, 0], ["Ga", "1b", 0.5, 0.5, 0.5]], "relaxed_in": "r²SCAN", "starting_structure": "a calculated one from the Open Quantum Materials Database"}, "ground_state": {"method": "r²SCAN", "program": "dft", "energy_above_hull_meV_per_atom": 27}, "notes_on_the_results": {"notes": ["By their coarse meshes of k-points, the list's energies can be several meV off.", "This is the lowest state found from 16 collinear starts. The list's distances and energies, per Mn, are from rougher runs with fewer k-points, on the structure relaxed from parallel spins. With the two compared states relaxed and with the full k-points, the best other state whose large spins aren't parallel lies 128 meV per Mn higher."]}}